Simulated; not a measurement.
{"material": "amorphous SiO₂/largely crystalline HfO₂ with an oxide layer of 50% Ce and 50% Mg", "family": "dipole layers between amorphous silica and largely crystalline hafnia", "design": {"dopant": "Ce", "codopant": "Mg", "share": 50}, "added_cations_1e14_per_cm2": {"Ce": 3.63, "Mg": 3.63}, "method": "Learned potentials made this structure. NEP89 quenched the two films, and PET-MAD relaxed them, and then, with every mass set to 25 u, melted the middle of the stack at 5000 K, held it at 3200 K for 4.5 ps, cooled it to 1400 K in 9 ps and then to 100 K, and relaxed it. r²SCAN at 500 eV (PAW, Γ point, dipole correction) then relaxed it for up to 12 steps, towards 0.12 eV/Å. Atoms tagged 0 stayed where the potentials put them, and those tagged 2 moved as one body. The undoped stacks' and crystalline oxides' values were calculated beforehand in the DFT code, with the same PAW files. A threshold shift is the vacuum step of a blank, which is the same stack with a layer of HfO₂, less this stack's.", "check_against_measurements": "This method missed its check: for six elements, differences between mean shifts were 0.32 V off, where 0.25 was allowed and predicting no change gives 0.44. That supports a large change's direction, and not its size. The other quantities are unchecked. No measured shift was compared for Ce.", "limits": "There is no silicon channel, gate metal or fixed charge, and the layer was put at the interface by hand. The potentials have no explicit long-range electrostatics. PET-MAD's energies favour large dipoles more than r²SCAN's do, so it probably exaggerates differences between layers. The slab's free faces can set its gap. The melt's height is fixed by an assumed volume for each oxide, which the added thickness mostly repeats.", "note": "This is one small glass. Its step scatters from glass to glass by 0.6 to 1.2 V, depending on the layer, so only the mean of many is a prediction. A state's shares are as the DFT code divides it among the atoms, and another division would give other shares.", "zero_of_the_shifts": "The blank only adds HfO₂ to HfO₂, which should shift nothing, yet its vacuum step lies 0.26 ± 0.05 V from that of the stack with no layer, for an unknown cause. So the zero of these shifts is unsure by about that much, and those from the blank were mostly more negative than the measured ones.", "threshold_shift_of_all_cells_V": {"mean": -0.422, "standard_error": 0.064, "cells": 125, "mean_from_the_stack_with_no_layer": -0.147}, "r2SCAN": {"vacuum_step_hafnia_less_silica_eV": -0.093, "slab_gap_eV": 0.743, "highest_filled_state_shares": {"Si": 0.0, "O": 0.95, "Hf": 0.05, "Ce": 0.0, "Mg": 0.0}, "lowest_empty_state_shares": {"Si": 0.0, "O": 0.04, "Hf": 0.0, "Ce": 0.96, "Mg": 0.0}, "threshold_shift_V": -1.74, "largest_force_left_eV_per_angstrom": 0.113, "dopants": {"Ce": {"effective_coordination_number": 5.72, "oxygen_bond_angstrom": 2.272, "share_of_its_oxygens_on_Si": 0.25, "share_of_its_oxygens_on_Hf": 0.88}, "Mg": {"effective_coordination_number": 3.81, "oxygen_bond_angstrom": 2.026, "share_of_its_oxygens_on_Si": 0.81, "share_of_its_oxygens_on_Hf": 0.38}}, "Si_O_Si_bridges": 40, "oxygens_on_one_Si": 16, "O_O_bonds": 0}, "structure_from_the_learned_potentials": {"cell_angstrom": [10.5, 10.5, 29.0], "elements": "Si O O O O Si O Si O O O O O O O O Si O O O O Si Si O Si Si Si Si O O O O O O O O O Si O O O Si Si O O O Si O Si Si Si Si O O Si O O O O O O O Si Si O O Si Si O Si O O Hf O O O Hf O O Hf O Hf Hf Hf O O O Hf Hf Hf O O O O O O O O O O O Hf O Hf Hf O O O Hf Hf O Hf O Hf O O O O O Hf Hf O O O O O Hf O O O O Hf Hf O Hf O O O O O O O Hf Hf Ce O O Mg Ce Mg O O O O Mg O O O O Mg O Ce O Ce", "tags": "11111001100110100000000001110111011111111100100110011011011010110000000121211111112121121212121212212222112111111121222221222111221221112222122211111111111111111111", "positions_angstrom": [[2.347, 9.586, 11.037], [6.719, 4.298, 11.517], [10.448, 3.55, 11.114], [1.848, 8.021, 10.935], [3.843, 10.328, 10.371], [8.188, 0.898, 6.833], [1.486, 5.811, 5.184], [5.194, 0.007, 15.434], [7.19, 10.082, 12.424], [5.612, 6.841, 7.181], [10.018, 4.666, 8.444], [8.198, 3.214, 9.756], [4.756, 1.154, 14.286], [2.063, 1.444, 7.804], [8.73, 9.288, 10.435], [3.98, 1.221, 5.856], [5.26, 0.381, 6.426], [0.76, 6.857, 7.5], [5.217, 0.581, 8.027], [10.128, 4.132, 5.937], [8.543, 2.496, 7.16], [6.962, 6.324, 7.979], [1.515, 7.2, 6.094], [6.756, 0.891, 6.021], [4.861, 9.972, 9.135], [0.85, 6.998, 11.867], [9.515, 2.449, 10.351], [4.45, 2.828, 14.663], [9.312, 0.175, 5.859], [5.015, 3.677, 13.408], [6.945, 6.179, 16.591], [7.93, 3.141, 15.969], [3.102, 7.544, 6.307], [9.723, 9.725, 12.92], [5.456, 1.91, 11.618], [2.614, 10.059, 12.54], [6.251, 9.444, 9.756], [1.406, 4.326, 11.047], [1.371, 10.458, 10.104], [10.351, 1.753, 9.141], [6.838, 5.607, 9.43], [6.197, 3.058, 12.492], [1.259, 4.335, 5.898], [4.125, 8.691, 8.442], [9.813, 6.758, 11.564], [7.865, 5.227, 7.114], [2.407, 1.551, 6.174], [1.455, 5.446, 12.304], [6.389, 8.885, 13.181], [0.943, 5.465, 8.321], [9.067, 4.085, 7.193], [7.747, 9.171, 9.153], [3.837, 9.748, 15.884], [0.387, 9.993, 7.723], [8.71, 10.226, 11.789], [8.536, 8.795, 15.572], [1.448, 0.438, 5.478], [5.31, 3.152, 15.952], [7.497, 2.637, 13.393], [7.754, 7.709, 8.412], [2.582, 3.292, 10.93], [8.077, 10.421, 8.178], [6.781, 4.026, 9.864], [8.296, 3.626, 14.442], [0.643, 8.482, 5.541], [5.111, 9.277, 6.102], [0.287, 9.986, 6.1], [4.492, 8.036, 6.985], [2.027, 2.975, 5.44], [0.948, 0.635, 8.725], [1.867, 4.512, 7.401], [7.901, 5.122, 13.944], [8.497, 9.807, 22.277], [7.209, 7.49, 13.225], [4.616, 9.8, 23.763], [5.734, 8.972, 18.554], [1.895, 6.3, 17.415], [8.381, 7.858, 18.242], [0.674, 10.174, 18.884], [4.558, 4.584, 19.533], [9.05, 4.59, 17.986], [4.358, 7.949, 19.634], [0.662, 1.045, 23.374], [7.942, 6.897, 15.13], [7.382, 1.058, 21.994], [8.759, 6.141, 20.148], [0.89, 1.735, 16.52], [5.913, 1.053, 23.388], [9.92, 3.076, 16.778], [3.254, 6.291, 22.283], [3.591, 9.784, 20.205], [1.807, 9.793, 23.802], [1.134, 7.758, 13.3], [4.616, 6.294, 23.765], [3.394, 6.24, 20.231], [1.808, 6.29, 23.802], [4.6, 2.745, 18.249], [7.061, 6.306, 23.816], [1.811, 2.791, 23.801], [0.802, 6.035, 19.178], [4.666, 4.55, 21.8], [0.664, 8.043, 23.379], [4.662, 1.048, 21.802], [0.663, 4.543, 23.378], [1.993, 9.688, 17.378], [6.067, 9.306, 14.739], [4.619, 2.802, 23.757], [1.37, 9.471, 15.416], [9.882, 1.199, 19.556], [7.452, 5.954, 18.493], [0.542, 2.873, 18.835], [4.379, 1.118, 19.601], [8.76, 1.5, 17.856], [10.087, 4.486, 19.71], [9.909, 1.057, 21.79], [3.46, 2.852, 20.257], [9.913, 8.052, 21.795], [4.666, 8.042, 21.805], [9.866, 9.806, 23.748], [5.913, 4.553, 23.39], [8.499, 6.306, 22.283], [5.74, 6.415, 19.432], [7.384, 8.054, 21.997], [7.062, 2.804, 23.81], [7.059, 9.804, 23.807], [8.739, 9.965, 20.005], [6.506, 2.565, 17.494], [6.158, 0.666, 16.516], [2.135, 1.043, 21.986], [9.868, 6.301, 23.756], [8.867, 2.837, 20.246], [8.497, 2.807, 22.279], [3.252, 9.794, 22.284], [3.053, 8.034, 18.042], [10.247, 8.732, 14.572], [2.446, 6.644, 15.4], [9.911, 4.555, 21.794], [2.14, 8.041, 21.993], [7.384, 4.56, 21.999], [2.136, 4.542, 21.988], [9.006, 1.264, 11.341], [9.87, 2.803, 23.75], [5.915, 8.05, 23.392], [3.252, 2.794, 22.28], [10.172, 8.049, 19.398], [0.618, 7.978, 17.432], [9.908, 6.691, 14.878], [8.099, 5.997, 12.116], [2.587, 2.845, 17.171], [0.818, 5.201, 14.624], [5.546, 3.347, 9.188], [0.977, 4.583, 16.588], [9.919, 3.605, 14.652], [3.094, 0.752, 18.025], [4.51, 0.318, 12.344], [3.317, 4.964, 17.968], [6.315, 1.119, 19.072], [6.504, 4.139, 18.8], [4.886, 8.821, 12.615], [4.168, 2.62, 10.224], [1.47, 5.478, 9.838], [3.071, 8.325, 14.267], [2.907, 3.064, 14.954], [7.42, 9.862, 18.026]]}, "structure_after_r2SCAN": {"cell_angstrom": [10.5, 10.5, 29.0], "elements": "Si O O O O Si O Si O O O O O O O O Si O O O O Si Si O Si Si Si Si O O O O O O O O O Si O O O Si Si O O O Si O Si Si Si Si O O Si O O O O O O O Si Si O O Si Si O Si O O Hf O O O Hf O O Hf O Hf Hf Hf O O O Hf Hf Hf O O O O O O O O O O O Hf O Hf Hf O O O Hf Hf O Hf O Hf O O O O O Hf Hf O O O O O Hf O O O O Hf Hf O Hf O O O O O O O Hf Hf Ce O O Mg Ce Mg O O O O Mg O O O O Mg O Ce O Ce", "tags": "11111001100110100000000001110111011111111100100110011011011010110000000121211111112121121212121212212222112111111121222221222111221221112222122211111111111111111111", "positions_angstrom": [[2.392, 9.646, 11.06], [6.801, 4.349, 11.549], [10.48, 3.591, 11.118], [1.916, 8.073, 10.984], [3.871, 10.35, 10.381], [8.188, 0.898, 6.833], [1.486, 5.811, 5.184], [5.314, 0.096, 15.488], [7.24, 10.149, 12.444], [5.612, 6.841, 7.181], [10.018, 4.666, 8.444], [8.235, 3.232, 9.762], [4.861, 1.234, 14.336], [2.063, 1.444, 7.804], [8.733, 9.316, 10.44], [3.98, 1.221, 5.856], [5.26, 0.381, 6.426], [0.76, 6.857, 7.5], [5.217, 0.581, 8.027], [10.128, 4.132, 5.937], [8.543, 2.496, 7.16], [6.962, 6.324, 7.979], [1.515, 7.2, 6.094], [6.756, 0.891, 6.021], [4.861, 9.972, 9.135], [0.907, 7.081, 11.926], [9.553, 2.478, 10.364], [4.559, 2.909, 14.728], [9.312, 0.175, 5.859], [5.119, 3.767, 13.469], [7.053, 6.373, 16.66], [8.056, 3.258, 16.032], [3.102, 7.544, 6.307], [9.783, 9.752, 12.908], [5.527, 1.989, 11.689], [2.65, 10.153, 12.556], [6.249, 9.435, 9.749], [1.426, 4.39, 11.075], [1.398, 10.471, 10.102], [10.369, 1.768, 9.143], [6.844, 5.617, 9.426], [6.294, 3.13, 12.558], [1.259, 4.335, 5.898], [4.125, 8.691, 8.442], [9.869, 6.853, 11.615], [7.865, 5.227, 7.114], [2.407, 1.551, 6.174], [1.49, 5.523, 12.309], [6.43, 8.962, 13.197], [0.943, 5.465, 8.321], [9.067, 4.085, 7.193], [7.751, 9.173, 9.16], [3.939, 9.869, 15.946], [0.387, 9.993, 7.723], [8.752, 10.259, 11.794], [8.62, 8.926, 15.585], [1.448, 0.438, 5.478], [5.441, 3.237, 15.998], [7.604, 2.732, 13.454], [7.754, 7.709, 8.412], [2.62, 3.369, 11.001], [8.077, 10.421, 8.178], [6.828, 4.05, 9.901], [8.397, 3.734, 14.502], [0.643, 8.482, 5.541], [5.111, 9.277, 6.102], [0.287, 9.986, 6.1], [4.492, 8.036, 6.985], [2.027, 2.975, 5.44], [0.948, 0.635, 8.725], [1.867, 4.512, 7.401], [7.967, 5.221, 14.008], [8.688, 9.966, 22.34], [7.242, 7.564, 13.236], [4.807, 9.959, 23.826], [5.876, 9.07, 18.539], [2.038, 6.435, 17.503], [8.556, 8.007, 18.318], [0.804, 10.31, 18.925], [4.716, 4.734, 19.593], [9.194, 4.733, 18.049], [4.523, 8.098, 19.694], [0.853, 1.204, 23.437], [8.004, 7.028, 15.156], [7.573, 1.217, 22.057], [8.929, 6.292, 20.201], [0.998, 1.852, 16.587], [6.105, 1.212, 23.451], [10.044, 3.208, 16.839], [3.445, 6.45, 22.346], [3.764, 9.928, 20.266], [1.998, 9.952, 23.865], [1.217, 7.835, 13.354], [4.807, 6.454, 23.828], [3.557, 6.395, 20.277], [2.0, 6.449, 23.865], [4.748, 2.87, 18.311], [7.252, 6.466, 23.879], [2.002, 2.951, 23.864], [0.956, 6.182, 19.232], [4.857, 4.709, 21.863], [0.855, 8.202, 23.442], [4.853, 1.207, 21.865], [0.854, 4.702, 23.441], [2.118, 9.818, 17.418], [6.122, 9.367, 14.759], [4.81, 2.961, 23.82], [1.474, 9.6, 15.42], [10.034, 1.347, 19.629], [7.608, 6.1, 18.552], [0.686, 3.02, 18.878], [4.517, 1.265, 19.674], [8.898, 1.63, 17.924], [10.236, 4.632, 19.774], [10.1, 1.216, 21.853], [3.61, 3.01, 20.31], [10.105, 8.211, 21.858], [4.858, 8.202, 21.868], [10.058, 9.966, 23.811], [6.104, 4.712, 23.453], [8.69, 6.465, 22.346], [5.911, 6.554, 19.508], [7.575, 8.214, 22.06], [7.253, 2.963, 23.873], [7.25, 9.963, 23.87], [8.904, 10.114, 20.058], [6.63, 2.677, 17.551], [6.309, 0.755, 16.537], [2.326, 1.202, 22.049], [10.059, 6.46, 23.819], [9.031, 2.994, 20.3], [8.688, 2.966, 22.342], [3.443, 9.953, 22.348], [3.173, 8.188, 18.119], [10.331, 8.842, 14.612], [2.552, 6.815, 15.446], [10.102, 4.714, 21.857], [2.331, 8.201, 22.056], [7.575, 4.719, 22.062], [2.327, 4.702, 22.051], [9.05, 1.297, 11.355], [10.061, 2.962, 23.813], [6.106, 8.209, 23.455], [3.443, 2.954, 22.343], [10.34, 8.197, 19.482], [0.758, 8.121, 17.458], [9.975, 6.818, 14.909], [8.172, 6.071, 12.186], [2.715, 2.967, 17.252], [0.877, 5.331, 14.708], [5.588, 3.358, 9.24], [1.101, 4.736, 16.649], [10.022, 3.738, 14.692], [3.215, 0.886, 18.104], [4.548, 0.413, 12.386], [3.479, 5.11, 18.015], [6.442, 1.22, 19.106], [6.643, 4.292, 18.807], [4.926, 8.917, 12.636], [4.223, 2.722, 10.333], [1.484, 5.494, 9.826], [3.139, 8.469, 14.319], [3.018, 3.141, 15.027], [7.586, 9.992, 18.092]]}, "run_times": ["melt and quench of 2 cells with the learned potential PET-MAD, 64 runs (164 atoms): 2,116 to 5,305 s each on 4 vCPUs (AMD EPYC, Intel Xeon).", "r²SCAN relaxation, 128 runs (164 atoms): 418 to 20,547 s each on 16 vCPUs (AMD EPYC, Intel Xeon).", "HSE06 single point, 4 runs (164 atoms): 503 to 865 s each on 16 vCPUs (AMD EPYC, Intel Xeon)."]}